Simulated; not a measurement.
{"formula": "Y5Fe2S2", "space_group": "Cmcm", "property": "electric field gradients and quadrupole couplings", "method": {"name": "r²SCAN", "program": "dft", "known_error": "In our tests on 74 crystals, none a known magnet or with a U, 83 quadrupole couplings lay typically 10% from the measured ones, but small ones can be far off, and in four salts with nearly degenerate d orbitals Fe's Mössbauer splittings were mostly 1.6 to 3 times too large."}, "notes": ["The gradients are for atoms at rest. Vzz is the tensor's principal value of largest size. A coupling is the size of eQVzz/h, for the isotope's tabulated quadrupole moment Q (Stone, IAEA, INDC(NDS)-0833, 2021). A site's number counts its element's sites in the structure's order.", "The remaining notes are on the crystal's structure and ground state.", "r²SCAN can give a metal moments that are too large, or that the real one lacks, and can choose the wrong order."], "caution": "Some of these results are doubtful; see the notes after them.", "values": {"sites": {"Y1": {"Vzz_1e21_V_per_m2": 9.25, "asymmetry": 1.0}, "Y2": {"Vzz_1e21_V_per_m2": 5.8, "asymmetry": 0.57}, "Y3": {"Vzz_1e21_V_per_m2": 3.69, "asymmetry": 0.09}, "Fe1": {"Vzz_1e21_V_per_m2": 2.48, "asymmetry": 0.5}, "Fe2": {"Vzz_1e21_V_per_m2": -0.89, "asymmetry": 0.91}, "S": {"Vzz_1e21_V_per_m2": 2.08, "asymmetry": 0.24, "Vzz_axis": "towards a neighbouring Y", "isotope": "33S", "quadrupole_coupling_size_MHz": 3.49, "highest_NQR_line_MHz": 1.76}}}, "structure": {"cell": {"a": 3.753, "b": 14.607, "c": 14.499}, "sites": [["Y", "4c", 0, 0.1015, 0.25], ["Y", "8f", 0, 0.2559, 0.6093], ["Y", "8f", 0, 0.4553, 0.1083], ["Fe", "4c", 0, 0.3102, 0.25], ["Fe", "4c", 0, 0.9022, 0.25], ["S", "8f", 0, 0.1141, 0.0377]], "relaxed_in": "r²SCAN", "starting_structure": "a guess, made by putting other elements into another crystal's structure, and relaxing or resizing it with learned potentials"}, "ground_state": {"method": "r²SCAN", "program": "dft", "energy_above_hull_meV_per_atom": 154, "magnetic_order": "antiferromagnetic"}, "notes_on_the_results": {"notes": ["By Löwdin's projections, S's p orbital along the axis of Vzz holds 1.56 electrons, and the two across it 1.60 each on average. These counts move charge from anions to cations, so they compare only between sites with like neighbours, and to about 0.03 electron. In our tests an imbalance of under 0.2 electron followed the gradient poorly.", "At Y1, Y2, Y3, Fe1 and Fe2, a coarser mesh of k-points may change the gradient by up to a quarter, or by 0.04 × 10²¹ V/m² where it is small.", "The gradients are those of the magnetic state, whose order, uneven filling of the orbitals or slight distortion can give a site a gradient or an asymmetry that the structure's symmetry forbids. Where it makes a site's atoms differ, the largest is given. Vzz runs from +2.01 to +2.08 at S, from +4.77 to +5.80 at Y2 and from +3.28 to +3.69 at Y3. An NQR line leaves out the hyperfine field of that order, which would split it.", "Where the asymmetry is near 1, Vzz's sign and axis say little.", "The remaining notes are on the crystal's structure and ground state.", "In its magnetic order, a distortion shifts atoms by up to 0.02 Å, which is averaged out in the structure that is given."]}, "run_times": {"this_property": ["r²SCAN single point with electric field gradients, 2 runs (36 atoms, spin-polarised): 2.5 min (80 k-points) and 6.2 min (180 k-points) on 16 vCPUs (Intel Xeon).", "r²SCAN single point (36 atoms, 150 k-points, spin-polarised): 7.6 min on 16 vCPUs (Intel Xeon).", "Together these used 4.4 vCPU-hours."]}}